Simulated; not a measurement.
{"formula": "Ba4Bi2O", "space_group": "I4mm", "property": "point defect", "of": {"defect": "O vacancy"}, "method": {"name": "HSE06 supercell at one k-point, with the atoms held where r²SCAN+rVV10 left them after a search in PBEsol, and corrected for its size", "program": "VASP 6.6.1, with our DFT code for the band gap and the permittivities, and pydefect 0.10.1 for the correction", "known_error": "Seven anion vacancies' levels were 0.5 eV from measured ones on average."}, "notes": ["Charges from +2 to 0 were calculated, in a supercell of 56 atoms whose images lie 10.5 Å apart. There, at one mean-value k-point, away from Γ, VASP relaxed five defect structures with PBEsol, and then, with r²SCAN+rVV10, the best at each charge that the defect held. A relaxation stops, often at its first step in the second functional, once it is predicted to gain under 4 meV more in the first or 8 meV in the second, and that gain is counted. One that runs out of steps may have up to 50 meV left. The size correction (after Kumagai and Oba) uses a static permittivity of 19 to 24 by axis.", "The remaining notes are on the crystal's structure and ground state.", "The ground state's two gaps alone don't show whether spin–orbit coupling has inverted the bands.", "Without spin–orbit coupling, the gap in r²SCAN+rVV10 of a compound of Pb, Bi or Po can be far wider than the real one, as it is in PbTe and Bi₂Te₃.", "With spin–orbit coupling a gap in r²SCAN+rVV10 is usually too narrow, unless the bands are inverted, so it needn't be nearer the real one than the gap without."], "caution": "Some of these results are doubtful; see the notes after them.", "values": {"host_band_gap_eV": 1.07, "stable_charges": [2, 1, 0], "further_charges_may_be_stable": true, "transition_levels": [{"charges": "+2/+1", "above_valence_band_eV": 0.09, "below_conduction_band_eV": 0.98}, {"charges": "+1/0", "above_valence_band_eV": null, "below_conduction_band_eV": null}]}, "structure": {"cell": {"a": 5.26, "c": 18.766}, "sites": [["Ba", "2a", 0, 0, 0], ["Ba", "2a", 0, 0, 0.3436], ["Ba", "4b", 0, 0.5, 0.1632], ["Bi", "2a", 0, 0, 0.5276], ["Bi", "2a", 0, 0, 0.8023], ["O", "2a", 0, 0, 0.144]], "relaxed_in": "r²SCAN+rVV10", "starting_structure": "a calculated one from the Materials Project"}, "ground_state": {"method": "r²SCAN+rVV10", "program": "our DFT code", "energy_above_hull_meV_per_atom": 0, "magnetic_order": "none"}, "notes_on_the_results": {"notes": ["VASP then ran HSE06 on three of the defect's structures and on the perfect cell, with the atoms held. Those are the states that were stable in r²SCAN or might become so, and the hybrid hasn't tested any other charge. The valence-band top is the perfect cell's highest level, moved by r²SCAN's step from its k-point to the true top, and the gap of 1.1 eV is HSE06's by our DFT code. These values leave out spin–orbit coupling, which narrows the ground state's gap by 0.52 eV.", "As the Fermi level rises through the gap, the defect's charge goes from +2 to +1, then 0. (+2/+1) lies 0.09 eV above the valence-band top and 0.98 eV below the conduction-band bottom. (+1/0) isn't settled: at a charge of 0, a further electron may well be held like the one before it, but this method can't show by how much. It isn't known whether the defect can turn negative.", "Counting from the valence-band top, the study from r²SCAN+rVV10's energies, in the same gap, has (+2/+1) at 0.04 eV; (+1/0) not settled.", "At a charge of +2, its 5 nearest Ba (at first 2.65 to 2.70 Å away) move by 0.2 to 0.4 Å outwards. At a charge of +1, with one unpaired electron and 85% of the atoms' spin on six Ba, its 5 nearest Ba (at first 2.65 to 2.70 Å away) move about 0.15 Å outwards.", "That near the valence-band top, and at so high a charge, (+2/+1) may not lie in the gap at all, given the error of the correction for the cell's size.", "These further numbers aren't settled. By HSE06's own states, at +2, +1 and 0, (+1/0) lies 0.16 eV inside the conduction band."]}, "run_times": {"this_property": ["Our DFT code, r²SCAN single point, 2 runs (7 atoms): 6 s (36 k-points) and 18 s (147 k-points) on 4 vCPUs (Intel Xeon).", "Our DFT code, r²SCAN single point with band energies, 2 runs (7 atoms, 100 k-points): 8 s (bands at 3 k-points) and 15 s (bands at 59 k-points) on 4 vCPUs.", "Our DFT code, HSE06 single point with band energies (7 atoms, 75 k-points, bands at 1 k-point): 65 s on 16 vCPUs (AMD EPYC).", "Our DFT code, r²SCAN single point with band energies (7 atoms, 64 k-points, bands at 4 k-points): 9 s on 4 vCPUs (AMD EPYC).", "Our DFT code, r²SCAN DFPT Γ-point phonons, permittivity and Born charges with their ground state (7 atoms, 100 k-points, 600-point k-mesh for the density and further k-points of its own for the field's response): 52 s on 16 vCPUs (AMD EPYC).", "pydefect, finite-size charge corrections, 7 runs: 2 to 3 s each on 4 vCPUs, summing to 16 s.", "Its runs, timed or not, include those on the perfect crystal, and the semilocal search for the defect's structures."]}}